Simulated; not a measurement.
{"film": "amorphous In–Ga–Zn oxide (In:Ga:Zn = 1:4:1)", "defect": "an oxygen vacancy", "method": "Plane-wave PAW DFT in VASP 6.6.1, with the potentials In_d, Ga_d_GW, Zn, O and H, at 450 eV, in a periodic amorphous cell of about 72 metal atoms, made self-consistent at the one k-point (¼, ¼, ¼). Each run begins with a rough one in PBEsol, which in a charged cell gives a BRMIX warning, as it starts from neutral atoms. Every run is a single point at a structure that r²SCAN relaxed in our DFT code, in a cell that a learned potential had quenched. A defect's structure is a minimum from a search about one site. It needn't be the lowest there, nor its charge the stable one. The cell has one defect for about 100 O, and a uniform background cancels any charge. Its O are matched to the perfect film's by the least movement, which also names any vacant site, and a distance from the defect is from the nearest of that site and its H. r²SCAN and LAK are meta-GGAs, and HSE06 is a screened hybrid. A quadrupole coupling, as NMR sees it, is C_Q = eQV_zz/h, where V_zz is the largest principal value in size of the electric field gradient at the nucleus, with the atoms at rest and no spin. η is that tensor's asymmetry, from 0 to 1, and near 1 the sign of C_Q means little. Q is 2.85783 for ²H, −25.58 for ¹⁷O, 772 for ¹¹⁵In, 107 for ⁷¹Ga and 122 for ⁶⁷Zn, in mb (Pyykkö, Mol. Phys. 116, 1328, 2018), the last good to 8%. The cores are frozen, so their polarisation is left out. The atoms described are any H, any hydroxyl's O, the nearest metal to any H on metal and, where electrons are trapped, the nearby metal or pair of metals whose spheres gain most s electrons in r²SCAN. Beside an H, those must also match the metals that hold the electrons in our DFT code. If that leaves no O or no metal, the most changed one is added, which is that within 4 Å whose 1s level the defect moves most, up or down. In, Ga and Zn count as bonded to O within 2.65, 2.35 and 2.5 Å, and to H within 2.45, 2.2 and 2.25, and H to O within 1.3.", "film's_making": "The film is modelled by 8 cubic, periodic and stoichiometric cells of 174 atoms, with no surface and no hydrogen of their own. A learned potential cooled each from a melt, at 10 K/ps from 1,900 to 700 K, at no pressure. r²SCAN relaxed the cells to zero pressure, though a cube keeps a shear stress of about 1 GPa, and aged them: it put a vacancy (neutral, and +2) or a proton at each O, or a hydride beside each metal atom, relaxed, undid that and relaxed again, and kept any form that was over 0.04 eV lower with no O–O or metal–metal bond. A wider search can still find lower ones. A sputtered or ALD film isn't made so, and its structure may differ.", "known_errors": "Against PySCF's r²SCAN with all electrons in 11 small molecules, the gradients at In, Ga and Zn were on average 10 to 12% too small with the usual potentials, and 2 to 4% with semicore ones, which free the next s and p shells. With either they were about 4% too small at O, and 3% too large at H. In four cells of amorphous InGaZnO₄, semicore potentials raised In's by 10%, Ga's by 9% and Zn's by 4%. No value here is corrected for that. In five defects' cells with the usual potentials, a cutoff of 600 eV or four k-points moved an element's in r²SCAN by under 1% on average. No larger cell was tried, and no second code has repeated a film.", "lab_check": "Against seven measured couplings of Zn, Ga and O in crystalline oxides and hydroxides, r²SCAN's median miss was 20%, which misses our bar of 15%, LAK's 20% and HSE06's 18%. r²SCAN's were 20 to 26% too small at three Ga, 43% at the one Zn, and up to 17% too large at three O. With semicore potentials, which we tried afterwards, its median miss was 18%. We found none at In or H, or in a film.", "series": "Quadrupole couplings: oxygen vacancies in amorphous In–Ga–Zn oxide (In:Ga:Zn = 1:4:1)", "cell": {"name": "cell 7, site 128", "atoms_with_no_defect": "In12 Ga48 Zn12 O102", "side_Å": 12.89, "film's_density_g/cm³": 5.53}, "charge": "0", "metals_about_the_vacant_site_in_the_perfect_film": "Ga3", "atoms_within_4_Å_of_the_defect_or_described_below,_by_their_numbers_in_this_cell,_xyz_in_Å": "the vacant site: 0.00 0.00 0.00; Ga 24: -0.86 -1.03 0.62; Ga 40: -0.82 1.33 0.02; Ga 34: 1.29 -0.65 -2.13; O 139: 0.43 2.53 -0.74; O 120: 0.24 -2.54 0.81; O 121: 2.22 0.71 -1.34; O 163: -0.98 1.70 1.98; O 100: -0.11 -1.86 -2.11; O 167: -2.00 -1.06 2.12; O 130: -2.25 1.84 -1.12; O 98: -2.22 -2.19 -0.31; O 82: 0.29 -0.55 3.37; O 99: 2.51 -1.26 1.99; Ga 21: 1.10 2.09 -2.52; Zn 64: 3.22 1.27 0.19; O 84: 0.62 0.51 -3.40; Ga 39: -1.96 -2.02 -2.20; Ga 47: -1.71 0.39 3.25; O 105: 2.54 -2.03 -1.93; Ga 53: 1.51 -2.79 2.09; Ga 36: 2.04 0.15 3.34; Ga 43: 0.25 2.70 2.88", "nuclei": [{"nucleus": "¹⁷O of atom 82", "is": "the most changed O within 4 Å", "neighbours_(and_how_many_O_each_metal_has)": "Ga at 1.84 Å (4 O), Ga at 1.89 Å (5 O), Ga at 2.22 Å (5 O)", "from_the_defect_Å": 3.43, "in_the_perfect_film": "Ga at 1.90 Å (4 O), Ga at 1.93 Å (4 O), Ga at 1.94 Å (5 O)", "moved_from_there_Å": 0.28, "in_the_perfect_film_in_r²SCAN": {"C_Q_MHz": 5.56, "η": 0.33}, "C_Q_MHz": {"r²SCAN": 5.09, "LAK": 4.85, "HSE06": 5.24}, "η": {"r²SCAN": 0.6, "LAK": 0.62, "HSE06": 0.6}}, {"nucleus": "⁷¹Ga of atom 24", "is": "a metal with a share of the trapped electrons", "neighbours": "O at 1.88, 1.89 and 2.01 Å; nearest metal Ga at 2.43 Å", "from_the_defect_Å": 1.48, "in_the_perfect_film": "O at 1.82, 1.83, 1.83 and 1.93 Å; nearest metal Ga at 2.90 Å", "moved_from_there_Å": 0.95, "s_electrons_gained_in_r²SCAN": 0.11, "in_the_perfect_film_in_r²SCAN": {"C_Q_MHz": 22.5, "η": 0.64}, "C_Q_MHz": {"r²SCAN": 28.3, "LAK": -29.3, "HSE06": 29.3}, "η": {"r²SCAN": 0.96, "LAK": 0.99, "HSE06": 0.98}}, {"nucleus": "⁷¹Ga of atom 40", "is": "a metal with a share of the trapped electrons", "neighbours": "O at 1.89, 1.89 and 1.99 Å; nearest metal Ga at 2.43 Å", "from_the_defect_Å": 1.57, "in_the_perfect_film": "O at 1.83, 1.85, 1.85 and 1.95 Å; nearest metal Ga at 3.07 Å", "moved_from_there_Å": 0.3, "s_electrons_gained_in_r²SCAN": 0.09, "in_the_perfect_film_in_r²SCAN": {"C_Q_MHz": 16.2, "η": 0.91}, "C_Q_MHz": {"r²SCAN": -22.1, "LAK": -23.2, "HSE06": -23.1}, "η": {"r²SCAN": 0.81, "LAK": 0.77, "HSE06": 0.78}}], "other_atoms_within_4_Å": {"columns": "the atom (and its neighbours), its distance from the defect in Å, C_Q in MHz in the perfect film in r²SCAN, the same here in r²SCAN, LAK and HSE06, and η here in r²SCAN", "rows": ["Ga 34 (4 O, was 5 O) 2.58 -20.5 39.1 39.3 40.6 0.15", "O 139 (Ga3) 2.67 6.26 6.55 6.31 6.68 0.28", "O 120 (InGa2) 2.68 4.73 4.35 4.03 4.53 0.75", "O 121 (Ga2Zn) 2.69 3.88 4.26 4.04 4.37 0.98", "O 163 (Ga3) 2.78 6.58 5.98 5.65 6.16 0.27", "O 100 (InGa2) 2.81 5.08 5.23 4.90 5.43 0.78", "O 167 (Ga2Zn) 3.10 4.69 4.35 4.14 4.48 0.71", "O 130 (Ga3) 3.11 -4.79 3.82 3.64 3.95 0.94", "O 98 (InGa2Zn, was InGaZn) 3.13 5.12 2.52 2.43 2.57 0.88", "O 99 (Ga3) 3.44 5.09 5.26 4.92 5.44 0.41", "Ga 21 (5 O) 3.46 -23.8 -15.4 -15.4 -16.2 0.81", "Zn 64 (4 O) 3.46 37.4 38.0 38.7 38.4 0.38", "O 84 (InGa2) 3.49 5.15 5.35 4.95 5.60 0.40", "Ga 39 (4 O) 3.57 7.4 -13.2 -13.2 -13.8 0.97", "Ga 47 (5 O, was 4 O) 3.70 -25.7 -31.9 -32.3 -33.2 0.25", "O 105 (InGa2) 3.78 4.75 5.03 4.55 5.32 0.56", "Ga 53 (4 O) 3.80 -4.3 11.0 11.0 11.2 0.62", "Ga 36 (5 O) 3.91 10.4 21.4 21.6 22.1 0.35", "Ga 43 (4 O) 3.96 4.5 -6.7 -6.8 -7.2 0.94"]}, "run_times": ["r²SCAN ground state, with core levels and field gradients, in VASP, 2 runs (173 to 174 atoms): 875 to 881 s each on 16 vCPUs (AMD EPYC, Intel Xeon).", "LAK ground state, with core levels and field gradients, in VASP (173 atoms): 1,466 s on 16 vCPUs (Intel Xeon).", "HSE06 ground state, with core levels and field gradients, in VASP (173 atoms): 3,493 s on 16 vCPUs (Intel Xeon)."]}